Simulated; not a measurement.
{"formula": "CuAlS2", "space_group": "I-42d", "property": "electronic permittivity and Born charges", "method": {"name": "HSE06 perturbation theory, with the ions held, on the structure from r²SCAN", "program": "dft", "known_error": "In our tests of HSE06 on 19 crystals without moments, the electronic permittivity was typically 2% from the measured one, and at worst 35% too low."}, "notes": ["The indices and the reflectance, at normal incidence, hold well below the gap and above the vibrations, and the polarisability is by Clausius and Mossotti's relation. A single permittivity is a mean over directions, and the single index and the reflectance follow from the mean electronic permittivity. The principal indices are listed lowest first, and the birefringence is their spread.", "Tensors have x along a and y in the plane of a and b, and a Born tensor is that of the atom at its site's listed position, with a row for each direction of the field.", "The structure's stability wasn't tested in HSE06.", "The remaining notes are on the crystal's structure and ground state.", "r²SCAN puts Cu's and Ag's filled d levels too high, so such a compound's gap is typically 0.6 to 1.1 eV too narrow, and can close."], "structure": {"cell": {"a": 5.294, "c": 10.478}, "sites": [["Cu", "4a", 0, 0, 0], ["Al", "4b", 0, 0, 0.5], ["S", "8d", 0.2568, 0.25, 0.125]], "relaxed_in": "r²SCAN", "starting_structure": "a measured one from the Crystallography Open Database"}, "values": {"electronic_permittivity": 5.48, "refractive_index": 2.34, "principal_refractive_indices": [2.33, 2.346, 2.346], "birefringence": 0.016, "reflectance_below_the_gap": 0.161, "electronic_polarisability_Å3_per_formula_unit": 10.5, "electronic_permittivity_tensor": [[5.5, 0, 0], [0, 5.5, 0], [0, 0, 5.43]], "born_charges_e": [{"site": "Cu", "mean": 0.7, "tensor": [[0.71, -0.06, 0], [0.06, 0.71, 0], [0, 0, 0.67]]}, {"site": "Al", "mean": 2.65, "tensor": [[2.62, -0.03, 0], [0.03, 2.62, 0], [0, 0, 2.72]]}, {"site": "S", "mean": -1.68, "tensor": [[-1.58, 0, 0], [0, -1.75, 0.57], [0, 0.55, -1.69]]}]}, "measured": ["Measured: refractive index 2.4 (chalcopyrite)."], "ground_state": {"method": "r²SCAN", "program": "dft", "energy_above_hull_meV_per_atom": 0, "magnetic_order": "none"}, "run_times": {"this_property": ["HSE06 single point (8 atoms, 32 k-points): 12 s on 16 vCPUs (AMD EPYC).", "HSE06 DFPT permittivity and Born charges with their ground state, 2 runs (8 atoms): 2.5 min (32 k-points) and 24 min (147 k-points) on 16 vCPUs (AMD EPYC).", "Together these used 7.1 vCPU-hours."]}}